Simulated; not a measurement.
{"formula": "AgZn2F6", "space_group": "C2/m", "property": "effective masses", "method": {"name": "r²SCAN without spin–orbit coupling or phonons, as the bare bands' conductivity masses, averaged over each edge's carriers at 300 K", "program": "The DFT code and BoltzTraP2 26.3.1"}, "notes": ["A carrier's mass is the harmonic mean over directions.", "The distance to the next band is the least at one k-point, among the states within 0.1 eV of the edge.", "The moments are held in their order, which a real crystal may have lost at 300 K. Another order, even of nearly the same energy, can halve or double a heavy mass.", "Values are capped at 50 mₑ. A heavier mass is only rough, and the interpolation's noise can make it far too light.", "The remaining notes are on the crystal's structure and ground state.", "r²SCAN can choose the wrong magnetic order, or give one to a crystal that really has none."], "caution": "Some of these results are doubtful; see the notes after them.", "values": {"electron_mass_mₑ": 4.4, "electron_masses_by_direction_mₑ": {"at 8° from [10−1]": 2.6, "along b": 4.8, "at 13° from [101]": 11}, "electron_density_of_states_mass_mₑ": 6.5, "effective_density_of_conduction_states_at_300_K_per_cm3": 4.1e+20, "distance_to_the_next_conduction_band_of_its_spin_eV": 3.4, "hole_mass_mₑ": 2.3, "hole_masses_by_direction_mₑ": {"at 17° from [10−1]": 1.5, "along b": 1.7, "at 11° from [101]": "over 50"}, "hole_density_of_states_mass_mₑ": 4.8, "effective_density_of_valence_states_at_300_K_per_cm3": 2.6e+20, "distance_to_the_next_valence_band_of_its_spin_eV": 0.29}, "structure": {"cell": {"a": 5.216, "b": 9.223, "c": 4.712, "beta": 93.6}, "sites": [["Ag", "2a", 0, 0, 0], ["Zn", "4h", 0, 0.3301, 0.5], ["F", "4i", 0.3361, 0, 0.2677], ["F", "8j", 0.1916, 0.1751, 0.7278]], "relaxed_in": "r²SCAN", "starting_structure": "a calculated one from the Alexandria database"}, "ground_state": {"method": "r²SCAN", "program": "dft", "energy_above_hull_meV_per_atom": 44, "magnetic_order": "antiferromagnetic"}, "notes_on_the_results": {"notes": ["Holes: 1.47 mₑ at 17° from [10−1], 1.67 along b and 170 at 11° from [101], with a harmonic mean of 2.33. Their density-of-states mass, with all bands and valleys, is 4.78 mₑ. At the edge's own wavevector, the next band of its spin lies 0.31 eV lower. Among the states within 0.1 eV of the edge, that vertical distance falls to about 0.29 eV.", "The gap of these bands, 0.42 eV, is well under HSE06's, 2.13, so their edges may be other states than the real ones, or have other shapes.", "The magnetic cell is twice as large as the crystal's primitive cell. That folds the bands, so the next band can be the same one, brought from another wavevector.", "The remaining notes are on the crystal's structure and ground state.", "The crystal's relaxation began in space group P-31m with 9 atoms in the primitive cell, and didn't keep that symmetry.", "Against the structure on which the magnetic orders were first compared, the lowest one's relaxation strains the crystal by up to 3.6% and shifts atoms by up to 0.08 Å.", "Without a U, the gap in r²SCAN of a compound with moments on an open d shell can be several times too narrow."], "on_the_method": {"known_error": "We have no test on magnets or on bands as narrow as its electrons', whose masses depend strongly on the functional, and whose real carriers often hop as small polarons."}}, "run_times": {"this_property": ["r²SCAN single point with band energies, 6 runs (18 atoms, 768 k-points, spin-polarised): from 30 s (bands at 1 k-point) to 68 s (bands at 320 k-points) on 16 vCPUs (AMD EPYC), summing to 5.1 min.", "BoltzTraP2, band interpolation and Boltzmann transport (18 atoms, 8 bands, 567 irreducible k-points): 7 s on 4 vCPUs (AMD EPYC).", "Together these used 83 vCPU-minutes."]}}